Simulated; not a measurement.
{"formula": "MnFeCuGe2", "space_group": "Pmma", "property": "relaxed structure and formation energy", "method": {"name": "r²SCAN", "program": "dft", "known_error": "On magnetic metals in our tests, it missed measured formation enthalpies by 0.08 eV per atom and volumes by 2% on average. Its competing phases and elements may have used any of our builds. Put on one zero, their energies agreed within 0.13 meV per atom in nine of ten, but about one magnetic run in fifty ended in another state."}, "notes": ["A learned potential took the relaxation's first steps, and DFT finished it. No distortion of lower symmetry was looked for, except any that an order of spins or orbitals brings, so the crystal may be unstable against one.", "The hull is built from a list of measured and predicted phases of these elements, in the same method. Most of those were relaxed by a learned potential and then loosely by DFT, which in a few left the potential's cell as it was.", "In our tests the cohesive energies of 22 transition metals missed by 0.4 eV per atom on average, and a compound carries its elements' errors in proportion.", "The states at the Fermi level are averaged over about 0.1 eV.", "A label such as Ge1 counts that element's sites, in the structure's order.", "Our list of phases has no other structure of this formula, so none was compared.", "r²SCAN puts the magnetic metals Cr, Fe and Co too low in energy beside many of their compounds, so one that has been made can seem unstable, most of all where that element is among its competing phases. In our tests, the formation energies of CoSb, Co₂P, Zr₂Co, HfCo₂, FeGe, FeSi and Cr₃Si lay about 0.1 to 0.2 eV per atom above measured ones, but those of Pt's alloys with Cr or Fe (CrPt₃, FePt, FePt₃ and Fe₃Pt) lay about as far below.", "r²SCAN can give a metal moments that are too large, or that the real one lacks, and can choose the wrong order."], "structure": {"cell": {"a": 5.078, "b": 4.032, "c": 6.786}, "sites": [["Mn", "2a", 0, 0, 0], ["Fe", "2e", 0.25, 0, 0.3333], ["Cu", "2d", 0, 0.5, 0.5], ["Ge", "2e", 0.25, 0, 0.6843], ["Ge", "2f", 0.25, 0.5, 0.1303]], "relaxed_in": "r²SCAN", "before_relaxation": {"source": "a calculated one, made by putting other elements into a structure from the Materials Project or the Crystallography Open Database and relaxing it with the learned potential PET-OMat", "space_group": "Pmma", "cell": {"a": 5.075, "b": 4.023, "c": 6.694}, "sites": [["Mn", "2a", 0, 0, 0], ["Fe", "2e", 0.25, 0, 0.3308], ["Cu", "2d", 0, 0.5, 0.5], ["Ge", "2e", 0.25, 0, 0.6883], ["Ge", "2f", 0.25, 0.5, 0.1211]]}}, "values": {"formation_energy_eV_per_atom": -0.023, "energy_above_hull_meV_per_atom": 72, "cohesive_energy_eV_per_atom": 3.93, "band_gap_eV": 0.0, "states_at_fermi_level_per_eV_per_atom": 0.45, "unenhanced_sommerfeld_coefficient_mJ_per_K2_per_mol_of_atoms": 1.07, "density_g_per_cm3": 7.64, "volume_Å3_per_atom": 13.89, "magnetic_order": "ferromagnetic", "kind_of_order_is_decided_in_this_method": true, "net_moment_μB_per_formula_unit": 4.79, "dimensions_of_bonding": 3, "is_polar": false, "nearest_neighbours_Å": {"Fe–Ge": 2.38, "Mn–Ge": 2.49, "Cu–Cu": 2.54}, "neighbours": {"Mn": "6 Ge (2 at 2.49 and 4 at 2.54 Å), 2 Mn at 2.54 Å and 2 Fe at 2.59 Å", "Fe": "5 Ge (1 at 2.38, 2 at 2.44 and 2 at 2.54 Å), 2 Mn at 2.59 Å and 4 Cu at 2.64 Å", "Cu": "2 Cu at 2.54 Å, 4 Fe at 2.64 Å and 6 Ge (4 at 2.69 and 2 at 2.81 Å)", "Ge1": "3 Fe (1 at 2.38 and 2 at 2.54 Å), 2 Mn at 2.49 Å and 4 Cu at 2.69 Å", "Ge2": "2 Fe at 2.44 Å, 4 Mn at 2.54 Å and 2 Cu at 2.81 Å"}, "shortest_distances_of_other_pairs_Å": {"Ge–Ge": 3.09, "Fe–Fe": 3.4, "Mn–Cu": 3.95}, "lowest_mixture_of_other_formulas": [{"formula": "MnFeGe", "space_group": "Pnma", "share_of_atoms": 0.6, "formation_energy_eV_per_atom": -0.157, "structure_is_by_analogy": true}, {"formula": "Cu", "share_of_atoms": 0.2}, {"formula": "Ge", "share_of_atoms": 0.2}], "energy_above_that_mixture_meV_per_atom": 72}, "notes_on_the_results": {"notes": ["The formation energy is relative to antiferromagnetic δ-Mn (lower in r²SCAN than its usual form), ferromagnetic bcc Fe, fcc Cu and diamond Ge."]}, "run_times": {"relaxation_and_ground_state": ["The learned potential PET-OMat, first guess at the structure, which DFT may not use (10 atoms): 10 s on 4 vCPUs (Intel Xeon).", "r²SCAN single point, 10 runs (10 atoms): from 13 s (320 k-points, light settings) to 30 s (280 k-points, spin-polarised, light settings) on 4 vCPUs (AMD EPYC), summing to 4.0 min.", "r²SCAN single point, 18 runs (spin-polarised): from 12 s (10 atoms, 320 k-points, light settings) to 39 s (20 atoms, 336 k-points) on 16 vCPUs (AMD EPYC), summing to 6.0 min.", "r²SCAN relaxation, 5 runs (spin-polarised): from 20 s (10 atoms, 280 k-points, 7 steps) to 55 s (20 atoms, 140 k-points, 7 steps) on 16 vCPUs (AMD EPYC), summing to 3.2 min.", "r²SCAN single point with band energies (10 atoms, 672 k-points, bands at 290 k-points, spin-polarised): 29 s on 16 vCPUs (AMD EPYC).", "Together these used 2.8 vCPU-hours."]}}